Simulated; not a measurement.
{"formula": "Mg2Au2Al3", "space_group": "C2/m", "property": "relaxed structure and formation energy", "method": {"name": "r²SCAN", "program": "our DFT code", "known_error": "On alloys and other crystals with few anions or none in our tests, it missed measured formation enthalpies by 0.05 eV per atom and volumes by 1.5% on average. Its competing phases and elements may have used any of our builds. Put on one zero, their energies agreed within 0.13 meV per atom in nine of ten, but about one magnetic run in fifty ended in another state."}, "notes": ["A learned potential took the relaxation's first steps, and DFT finished it. No distortion of lower symmetry was looked for, except any that an order of spins or orbitals brings, so the crystal may be unstable against one.", "The values with spin–orbit coupling rest on a further run, with no atom moved. All the others leave it out. In our tests on six compounds, our DFT code and VASP differed by 0.01 eV per atom on average in the coupling's effect on the formation energy.", "The hull is built from a list of measured and predicted phases of these elements, in the same method. Most of those were relaxed by a learned potential and then loosely by DFT, which in a few left the potential's cell as it was.", "In our tests the cohesive energies of 22 transition metals missed by 0.4 eV per atom on average, and a compound carries its elements' errors in proportion.", "The states at the Fermi level are averaged over about 0.1 eV.", "A label such as Al1 counts that element's sites, in the structure's order.", "The formation energy is relative to hcp Mg, fcc Au and fcc Al.", "Our list of phases has no other structure of this formula, so none was compared."], "values": {"formation_energy_eV_per_atom": -0.398, "energy_above_hull_meV_per_atom": 53, "cohesive_energy_eV_per_atom": 3.4, "band_gap_eV": 0.0, "states_at_fermi_level_per_eV_per_atom": 0.29, "unenhanced_sommerfeld_coefficient_mJ_per_K2_per_mol_of_atoms": 0.68, "density_g_per_cm3": 6.86, "volume_Å3_per_atom": 18.09, "magnetic_order": "none", "formation_energy_with_spin_orbit_eV_per_atom": -0.424, "band_gap_with_spin_orbit_eV": 0.0, "states_at_fermi_level_with_spin_orbit_per_eV_per_atom": 0.29, "dimensions_of_bonding": 3, "is_polar": false, "nearest_neighbours_Å": {"Au–Al": 2.54, "Mg–Au": 2.8}, "neighbours": {"Mg": "4 Au (1 at 2.80, 2 at 2.89 and 1 at 2.93 Å), 8 Al at 3.03 to 3.25 Å and 2 Mg at 3.36 Å", "Au": "5 Al (1 at 2.54, 2 at 2.60 and 2 at 2.68 Å) and 4 Mg (1 at 2.80, 2 at 2.89 and 1 at 2.93 Å)", "Al1": "4 Au at 2.60 Å, 2 Al at 2.81 Å and 6 Mg (2 at 3.03 and 4 at 3.19 Å)", "Al2": "3 Au (1 at 2.54 and 2 at 2.68 Å), 4 Al (1 at 2.70, 1 at 2.81 and 2 at 3.12 Å) and 5 Mg (2 at 3.14, 2 at 3.23 and 1 at 3.25 Å)"}, "shortest_distances_of_other_pairs_Å": {"Au–Au": 3.1}, "lowest_mixture_of_other_formulas": [{"formula": "MgAuAl2", "space_group": "Cmcm", "share_of_atoms": 0.571, "formation_energy_eV_per_atom": -0.399, "structure_is_by_analogy": true}, {"formula": "MgAuAl", "space_group": "Pnma", "share_of_atoms": 0.429, "formation_energy_eV_per_atom": -0.521, "structure_is_by_analogy": true}], "energy_above_that_mixture_meV_per_atom": 53}, "structure": {"cell": {"a": 9.601, "b": 4.172, "c": 6.923, "beta": 114.05}, "sites": [["Mg", "4i", 0.3459, 0, 0.2009], ["Au", "4i", 0.3588, 0, 0.7851], ["Al", "2a", 0, 0, 0], ["Al", "4i", 0.1188, 0, 0.4435]], "relaxed_in": "r²SCAN", "before_relaxation": {"source": "a calculated one from the Alexandria database", "space_group": "C2/m", "cell": {"a": 9.664, "b": 4.21, "c": 6.959, "beta": 113.71}, "sites": [["Mg", "4i", 0.3462, 0, 0.2026], ["Au", "4i", 0.3577, 0, 0.7843], ["Al", "2a", 0, 0, 0], ["Al", "4i", 0.1173, 0, 0.4432]]}}, "notes_on_the_results": {"notes": ["No moments survive from a start with parallel spins."]}, "run_times": {"relaxation_and_ground_state": ["The learned potential PET-MAD, first guess at the structure, which DFT may not use (7 atoms): 14 s on 4 vCPUs (AMD EPYC).", "Our DFT code, r²SCAN single point, 3 runs (7 atoms): from 10 s (288 k-points, light settings) to 16 s (288 k-points, spin-polarised, light settings) on 4 vCPUs (AMD EPYC), summing to 37 s.", "Our DFT code, r²SCAN single point (7 atoms, 720 k-points): 10 s on 16 vCPUs (AMD EPYC).", "Our DFT code, r²SCAN relaxation, 2 runs (7 atoms, 5 steps): 9 s (288 k-points) and 12 s (720 k-points) on 16 vCPUs (AMD EPYC).", "Our DFT code, r²SCAN single point with band energies (7 atoms, 400 k-points, bands at 482 k-points): 10 s on 16 vCPUs (AMD EPYC).", "Our DFT code, r²SCAN single point with density of states (7 atoms, 196 k-points, 1,568-point k-mesh for the density of states): 7 s on 16 vCPUs (AMD EPYC).", "Our DFT code, r²SCAN+SOC single point with density of states (7 atoms, 196 k-points, 1,568-point k-mesh for the density of states): 15 s on 16 vCPUs (AMD EPYC).", "Together these used 20 vCPU-minutes."]}}